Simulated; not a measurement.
{"formula": "K3OCl", "space_group": "Pnma", "property": "Bader charges", "method": {"name": "r²SCAN+rVV10, with Bader's analysis of the density", "program": "our DFT code", "known_error": "In our tests on over 100 crystals, our DFT code's and VASP's mean charges of an element differed by 0.01 e in the median, and by about 0.3 e at most, in perchlorates, where our DFT code's match a calculation with all the electrons."}, "notes": ["A Bader charge is not an oxidation state: in a salt it's usually smaller, and in an alloy it also counts how the atoms share the space.", "Our own script averages the atoms' charges, and gives any maximum of the density on a bond between two like atoms of a non-metal or metalloid to those atoms.", "The remaining notes are on the crystal's structure and ground state.", "The gap in r²SCAN+rVV10 is typically 20 to 30% too narrow, by our tests."], "caution": "The crystal's structure or ground state is in some doubt; see the notes after the results.", "structure": {"cell": {"a": 7.265, "b": 10.146, "c": 7.09}, "sites": [["K", "4c", 0.022, 0.25, 0.0721], ["K", "8d", 0.2082, 0.0383, 0.7069], ["O", "4a", 0, 0, 0], ["Cl", "4c", 0.4532, 0.25, 0.9876]], "relaxed_in": "r²SCAN+rVV10", "starting_structure": "a calculated one from the Materials Project"}, "values": {"mean_charges_e": {"K": 0.79, "O": -1.52, "Cl": -0.86}, "mean_basin_volumes_Å3": {"K": 22.7, "O": 21.9, "Cl": 40.6}}, "ground_state": {"method": "r²SCAN+rVV10", "program": "our DFT code", "energy_above_hull_meV_per_atom": 23, "magnetic_order": "none"}, "notes_on_the_results": {"notes": ["The remaining notes are on the crystal's structure and ground state.", "Only estimates put some other structures of this formula higher, so one may still be lower. They rest on stored DFT results in our DFT code's r²SCAN, shifted by a fit to the scale of our DFT code's r²SCAN+rVV10. Only the shift depends on structures that a learned potential relaxed."]}, "run_times": {"this_property": ["Our DFT code, r²SCAN+rVV10 single point with Bader charges (20 atoms, 72 k-points): 15 s on 16 vCPUs (AMD EPYC)."]}}